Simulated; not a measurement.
{"formula": "Ca2ScSbO6", "space_group": "P2_1/c", "property": "point defect", "of": {"defect": "O vacancy", "site": ["O", "4e", 0.3582, 0.211, 0.0519]}, "method": {"name": "r²SCAN supercell at one k-point, searched from several starting structures in PBEsol, corrected for its size, and set against HSE06's band edges", "program": "VASP 6.6.1, with our DFT code for the band edges and the permittivity, and pydefect 0.10.1 for the correction", "known_error": "Seven anion vacancies' levels were 0.6 eV from measured ones on average; formation energies were 0.5 eV off for Schottky and Frenkel pairs, nearly all in halides, and a like calculation of neutral oxygen vacancies was 0.8 eV off."}, "notes": ["The remaining notes are on the crystal's structure and ground state.", "The gap in r²SCAN is typically 20 to 30% too narrow, by our tests."], "caution": "Some of these results are doubtful; see the notes after them.", "structure": {"cell": {"a": 5.49, "b": 5.643, "c": 9.582, "beta": 124.96}, "sites": [["Ca", "4e", 0.2624, 0.05, 0.7497], ["Sc", "2a", 0, 0, 0], ["Sb", "2d", 0.5, 0, 0.5], ["O", "4e", 0.1615, 0.0329, 0.2574], ["O", "4e", 0.2583, 0.6974, 0.049], ["O", "4e", 0.3582, 0.211, 0.0519]], "relaxed_in": "r²SCAN", "starting_structure": "a calculated one from the Materials Project"}, "values": {"host_band_gap_eV": 5.78, "stable_charges": [2, 1, 0], "further_charges_may_be_stable": true, "transition_levels": [{"charges": "+2/+1", "above_valence_band_eV": 2.8, "below_conduction_band_eV": 2.99}, {"charges": "+1/0", "above_valence_band_eV": 2.85, "below_conduction_band_eV": 2.93}], "formation_energy_with_fermi_level_at_valence_band_top_eV": {"+2": -3.72, "+1": -0.93, "0": 1.93}, "formation_energy_with_fermi_level_in_mid_gap_eV": 1.93, "growth_for_these_energies": {"favours_the_defect": "most", "chemical_potentials_from_elements_at_0_K_eV": {"O": -2.83}, "in_equilibrium_with": ["elemental Sb", "solid CaO from the Materials Project", "solid CaSc₂O₄ from the Materials Project"]}, "opposite_growth": {"chemical_potentials_from_elements_at_0_K_eV": {"O": -1.1}, "in_equilibrium_with": ["O₂ gas at 1000 K and 1 bar"], "adds_to_formation_energy_eV": 1.73}, "unpaired_electrons": {"+2": 0, "+1": 1, "0": 0}, "capture_of_a_carrier": {"charge_before": 1, "captures": "electron", "zero_phonon_line_eV": 2.93, "relaxation_energy_eV": 1.29, "mean_phonon_energy_meV": 59, "huang_rhys_factor": 21.8, "classical_barrier_to_nonradiative_capture_eV": 0.52, "emission_peak_if_radiative_eV": 1.64, "emission_width_at_300_K_eV": 0.72}}, "ground_state": {"method": "r²SCAN", "program": "our DFT code", "energy_above_hull_meV_per_atom": 0, "magnetic_order": "none"}, "notes_on_the_results": {"notes": ["Charges from +2 to 0 were calculated, in a supercell of 80 atoms whose images lie 11.0 Å apart. There, at one mean-value k-point, away from Γ, VASP relaxed eight defect structures with PBEsol, and then, with r²SCAN, the best at each charge that the defect held. A relaxation stops, often at its first step in the second functional, once it is predicted to gain under 4 meV more in the first or 8 meV in the second, and that gain is counted. One that runs out of steps may have up to 50 meV left. The size correction (after Kumagai and Oba) uses a static permittivity of 16 to 21 by axis. Of three sites it is on the one that is lowest at a charge of +2, by 0.01 and 0.07 eV in PBEsol. Its other charges were started only there, and on another site its levels may differ.", "Aligned by the mean electrostatic potential, HSE06's valence-band top lies 0.78 eV below r²SCAN's, and its conduction-band bottom 0.46 eV above r²SCAN's, whose gap is 4.54 eV with the supercell's settings. These values leave out spin–orbit coupling, which hardly changes the ground state's gap. Unless it is said below, a deep level stays put while those edges move, so its depth changes by that edge's shift.", "At a charge of +2, its nearest Sb (at first 1.99 Å away) moves about 0.2 Å outwards, its nearest Sc (at first 2.10 Å away) moves about 0.2 Å outwards, and its nearest Ca (at first 2.36 Å away) moves about 0.2 Å outwards. At a charge of +1, with one unpaired electron and 83% of the atoms' spin on one Sb and four O, its nearest Sb (at first 1.99 Å away) moves by under 0.05 Å on average, its nearest Sc (at first 2.10 Å away) moves about 0.2 Å outwards, and its nearest Ca (at first 2.36 Å away) moves about 0.15 Å outwards. At a charge of 0, its nearest Sb (at first 1.99 Å away) moves about 0.2 Å inwards, its nearest Sc (at first 2.10 Å away) moves about 0.15 Å outwards, and its nearest Ca (at first 2.36 Å away) moves about 0.1 Å outwards.", "At a charge of +1 the defect can capture an electron from the conduction-band bottom, which frees 2.93 eV. The atoms then move, by 2.7 amu^½ Å in mass-weighted distance, and give 1.29 eV to phonons, so the emission peaks at 1.64 eV. Of that relaxation, 0.38 eV is the correction for the cell's size, mostly for the ions' polarisation beyond it. The motion and its forces are only those within the cell. By the forces that set off that motion, the phonons' mean energy is 59 meV, and so the Huang–Rhys factor is 22. That makes the band 0.65 eV wide at half its height in the cold, and 0.72 eV at 300 K. The two states' parabolas cross 0.52 eV up, which is the classical barrier to capture without light. Any error in HSE06's gap passes into these energies. Stiff modes rule the phonons' mean energy, so the Huang–Rhys factor is a lower bound. The electron is taken from its band's edge, though by this method it first traps itself in this crystal, by 0.60 eV, which would lower the zero-phonon line by as much. In our tests in GaN, this method's emission peaks were 0.15 to 0.9 eV too low.", "No run was made at a negative charge, since the search stops where PBEsol shows no level of the defect's own for more electrons, so such a state isn't ruled out.", "O₂ is taken as no richer than at 1000 K and 1 bar, and all else is at 0 K. With the Fermi level less than 1.86 eV above the valence-band top its energy is below zero, so it would form until it had pushed the Fermi level back.", "The charge +1 is stable by only 0.03 eV, which is within this method's error, so it may not be stable at all. HSE06 often makes so wide a gap too narrow, by a few tenths of an eV or, in the widest, by over 2 eV, so levels may lie further from one edge or both than is given, and one just inside the true gap may be missed. The edges' error also passes into the formation energies of charged states, and of those with a shallow or localised carrier."]}, "run_times": {"this_property": ["Our DFT code, r²SCAN single point (20 atoms, 36 k-points): 13 s on 4 vCPUs (AMD EPYC).", "Our DFT code, HSE06 single point with band energies (20 atoms, 24 k-points, bands at 1 k-point): 56 s on 16 vCPUs (AMD EPYC).", "Our DFT code, r²SCAN single point with band energies (20 atoms, 72 k-points, bands at 4 k-points): 20 s on 4 vCPUs (AMD EPYC).", "Our DFT code, r²SCAN DFPT Γ-point phonons, permittivity and Born charges with their ground state (20 atoms, 36 k-points, further k-points of its own for the field's response): 42 s on 16 vCPUs (AMD EPYC).", "pydefect, finite-size charge corrections, 9 runs: 2 to 3 s each on 4 vCPUs, summing to 20 s.", "Its runs, timed or not, include those on the perfect crystal, and any on an element, but not those behind its hull of competing phases."]}}